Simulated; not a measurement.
{"formula": "Pt5P2", "space_group": "C2/c", "property": "electric field gradients and quadrupole couplings", "method": {"name": "r²SCAN", "program": "dft", "known_error": "In our tests on 74 crystals, 83 quadrupole couplings of various elements lay typically 10% from the measured ones, and within 25% four times in five, though small ones can be far off."}, "notes": ["The gradients are for atoms at rest. Vzz is the tensor's principal value of largest size. A site's number counts its element's sites in the structure's order.", "Spin–orbit coupling is left out, which can move the gradients at and beside Pt. In our tests it moved some heavy elements' by next to nothing, and Bi's in Bi₂Se₃ by over half."], "caution": "Some of these results are doubtful; see the notes after them.", "values": {"sites": {"Pt1": {"Vzz_1e21_V_per_m2": null}, "Pt2": {"Vzz_1e21_V_per_m2": null}, "Pt3": {"Vzz_1e21_V_per_m2": null}, "P": {"Vzz_1e21_V_per_m2": 1.8, "asymmetry": 0.7, "Vzz_axis": "at 71° to its shortest bond (to Pt)"}}}, "structure": {"cell": {"a": 10.874, "b": 5.41, "c": 7.466, "beta": 99.65}, "sites": [["Pt", "4e", 0, 0.1109, 0.25], ["Pt", "8f", 0.1189, 0.2744, 0.9687], ["Pt", "8f", 0.1443, 0.2254, 0.5961], ["P", "8f", 0.1585, 0.4058, 0.2767]], "relaxed_in": "r²SCAN", "starting_structure": "a calculated one from the Materials Project"}, "ground_state": {"method": "r²SCAN", "program": "dft", "energy_above_hull_meV_per_atom": 0, "magnetic_order": "none"}, "notes_on_the_results": {"notes": ["In 10²¹ V/m², Vzz comes out as +9.38 (asymmetry 0.65) at Pt1, +8.69 (asymmetry 0.52) at Pt2 and −9.15 (asymmetry 0.47) at Pt3. That isn't given as a value, since it's what is left of large parts that cancel, on which our codes have disagreed.", "By Löwdin's projections, P's p orbital along the axis of Vzz holds 1.13 electrons, and the two across it 1.17 each on average. These counts move charge from anions to cations, so they compare only between sites with like neighbours, and to about 0.03 electron. In our tests an imbalance of under 0.2 electron followed the gradient poorly."]}, "run_times": {"this_property": ["r²SCAN single point with electric field gradients, 2 runs (14 atoms): 13 s (480 k-points) and 25 s (972 k-points) on 16 vCPUs (AMD EPYC).", "r²SCAN single point (14 atoms, 480 k-points): 22 s on 16 vCPUs (AMD EPYC).", "Together these used 16 vCPU-minutes."]}}